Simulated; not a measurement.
{"material": "amorphous Sn₆₂Zn₂₄Hf₁₄ oxide", "family": "amorphous oxide semiconductors", "design": {"base": "Sn", "second": "Zn", "second_percent": 24, "third": "Hf", "third_percent": 14, "fourth": null, "fourth_percent": 0}, "nominal_atomic_percent": {"Hf": 5.07, "O": 63.77, "Sn": 22.46, "Zn": 8.7}, "method": "One cell of this glass, which learned potentials quenched from the melt and DFT then relaxed. One cell's values scatter about the glass's. Springs kept the hot anions from pairing. So fast a quench leaves more disorder than a real glass has, and the composition may really crystallise or unmix. VASP then calculated the cells in r²SCAN+rVV10 at one k-point, without spin. A cell counts as relaxed if no force is over 0.15 eV/Å. A learned potential proposes how the ions follow a strain or a field, and directions in which it slides are pinned. That can leave one cell's modulus a fifth too high. The moduli are Voigt's averages, an upper bound. Neighbours are counted within 1.32 times the cation's usual distance to its three nearest anions, and their means are over the cations. The mean bond length averages each kind of bond's median. The formation energy is from the elements' crystals and molecules, whose runs had their own cutoff and k-meshes, with no correction. The electrons' responses are plain r²SCAN's. ε∞ is from our DFT code, by perturbation theory on a 3×3×3 mesh, with the cells as VASP had relaxed them. The ions' part of κ is VASP's, with Born charges from a finite field at one k-point. The spectrum is VASP's, of independent electrons on a 3×3×3 mesh, with the empty bands raised by HSE06's shift. Tauc's line is fitted where α is 30,000 to 200,000 per cm, and no gap is given where it ends well below the cells' lowest transitions. The index is at 633 nm, from our DFT code's ε∞, with that spectrum's dispersion.", "check_against_measurements": {"summary": "Against measurements on dense films and bulk glasses of oxides and oxynitrides, this method's mean error, and its root-mean-square error in a change, were: density 1% low and 5% (45 cases); Young's modulus 18% low and 21% (29 cases); index 1% high and 3% (34 cases); dielectric constant κ 3% low and 37% (76 cases); Tauc gap 13% low and 23% (31 cases, and 1 with no value). Over amorphous materials of all sorts, they were 1% high and 2% for 50 bond lengths, and 1% high and 13% for 53 coordination numbers. No formation energy or thermal conductivity was compared. Those cases had ε∞ from VASP's finite field at one k-point, so the index and κ with our DFT code's ε∞ haven't been compared with measurements.", "properties": {"density": {"bar": "met", "least_change_taken_as_resolved": "12%"}, "Young's modulus": {"bar": "missed, with an error in a change of 21% (23% among films), against a bar of 11% and 64% for predicting no change", "least_change_taken_as_resolved": "26%"}, "refractive index": {"bar": "missed, with an error in a change of 4.1% among films, against a bar of 3.5% and 19% for predicting no change", "least_change_taken_as_resolved": "7%"}, "dielectric constant κ": {"bar": "missed, with an error in a change of 37% (45% among films), against a bar of 15% and 90% for predicting no change", "least_change_taken_as_resolved": "57%"}, "mean bond length": {"bar": "missed, with an error in a change of 2.7% among films, against a bar of 2% and 22% for predicting no change", "least_change_taken_as_resolved": "4%"}, "mean coordination number": {"bar": "missed, with an error in a change of 13% (15% among films), against a bar of 10% and 69% for predicting no change", "least_change_taken_as_resolved": "17%"}}}, "atoms_in_the_cell": {"Hf": 5, "O": 65, "Sn": 23, "Zn": 9}, "density_g_per_cm3": 6.873, "youngs_modulus_gpa": 124.512, "mean_coordination": 5.676, "mean_bond_length_angstrom": 2.074, "formation_energy_ev_per_atom": -2.011, "static_dielectric_constant": 16.472, "refractive_index": 2.112, "bulk_modulus_gpa": 123.655, "shear_modulus_gpa": 46.732, "electronic_dielectric_constant": 4.276, "hse06_gap_between_levels_at_gamma_ev": 2.641, "failures": [], "structure_from_the_learned_potential": {"cubic_cell_side_angstrom": 10.848, "positions_angstrom": {"Hf": [[6.973, 9.713, 9.234], [10.087, 4.029, 7.599], [4.791, 2.317, 5.845], [2.309, 10.245, 4.734], [6.715, 2.737, 8.544]], "O": [[1.009, 5.119, 7.613], [9.978, 6.314, 3.801], [0.674, 10.609, 6.165], [1.747, 7.157, 2.345], [5.594, 8.426, 5.189], [8.684, 2.856, 8.334], [6.71, 6.586, 6.928], [4.078, 3.831, 9.237], [5.985, 7.768, 9.298], [9.82, 4.423, 1.697], [4.188, 0.937, 1.372], [1.519, 5.528, 5.092], [4.67, 3.746, 1.665], [2.445, 3.828, 3.555], [9.396, 0.49, 3.135], [6.363, 3.339, 6.686], [0.639, 9.148, 3.599], [6.681, 4.826, 9.122], [6.387, 2.814, 10.62], [2.816, 8.179, 4.698], [10.326, 4.837, 9.862], [0.281, 8.506, 8.645], [8.897, 0.078, 6.099], [8.403, 8.511, 5.429], [5.208, 4.138, 4.705], [10.405, 2.811, 3.865], [1.27, 0.832, 3.806], [6.626, 5.422, 1.132], [6.935, 9.952, 3.414], [9.602, 2.082, 0.372], [9.405, 6.034, 7.932], [2.299, 6.337, 9.425], [3.537, 8.824, 7.601], [2.366, 0.314, 8.912], [10.179, 10.218, 0.824], [7.412, 0.79, 9.253], [1.875, 9.34, 0.463], [9.164, 8.332, 2.242], [4.354, 6.287, 0.312], [2.034, 4.349, 0.733], [4.956, 10.399, 9.839], [0.261, 2.433, 6.341], [3.152, 3.581, 6.391], [4.2, 1.928, 3.792], [6.056, 9.785, 7.324], [9.116, 4.276, 5.813], [3.916, 6.08, 6.696], [7.173, 9.368, 0.391], [4.01, 10.131, 3.576], [6.539, 7.496, 2.708], [0.278, 7.031, 0.232], [1.439, 1.929, 1.139], [5.101, 1.569, 7.803], [3.252, 0.61, 6.192], [7.472, 5.607, 4.173], [8.113, 6.978, 10.609], [4.636, 8.604, 1.456], [6.104, 0.871, 5.089], [7.501, 3.4, 2.945], [0.131, 7.82, 6.158], [0.579, 2.719, 8.965], [10.44, 0.084, 8.543], [8.406, 8.719, 8.251], [6.97, 0.929, 1.618], [4.361, 6.156, 3.394]], "Sn": [[7.647, 6.602, 8.698], [2.343, 6.299, 0.632], [10.288, 1.004, 4.858], [1.096, 1.205, 7.71], [0.368, 8.608, 1.629], [8.256, 7.442, 3.8], [4.097, 10.683, 7.974], [3.444, 5.103, 4.871], [6.204, 7.49, 0.663], [5.965, 4.788, 2.944], [5.062, 7.744, 7.039], [7.067, 10.009, 5.506], [0.316, 3.405, 0.183], [10.013, 9.274, 7.067], [5.278, 4.536, 10.68], [0.919, 7.288, 4.445], [2.943, 4.88, 8.036], [0.315, 6.584, 8.948], [5.502, 0.597, 3.076], [8.32, 10.181, 1.866], [9.183, 4.364, 3.696], [4.583, 8.167, 3.453], [3.073, 2.601, 2.146]], "Zn": [[9.314, 1.315, 9.479], [0.083, 0.9, 1.973], [3.639, 10.02, 0.567], [5.682, 1.053, 0.049], [7.969, 2.692, 1.221], [1.069, 3.558, 4.848], [7.176, 4.908, 6.019], [0.886, 9.929, 9.79], [9.393, 5.878, 0.581]]}}, "structure_relaxed_by_dft": {"cubic_cell_side_angstrom": 10.826, "positions_angstrom": {"Hf": [[6.965, 9.68, 9.227], [10.084, 4.014, 7.56], [4.78, 2.324, 5.865], [2.289, 10.216, 4.713], [6.731, 2.717, 8.535]], "O": [[0.998, 5.144, 7.582], [9.957, 6.294, 3.788], [0.665, 10.586, 6.113], [1.702, 7.119, 2.339], [5.587, 8.406, 5.204], [8.703, 2.849, 8.345], [6.693, 6.567, 6.887], [4.048, 3.814, 9.245], [5.939, 7.749, 9.221], [9.72, 4.387, 1.673], [4.179, 0.921, 1.392], [1.507, 5.518, 5.097], [4.643, 3.715, 1.661], [2.447, 3.85, 3.541], [9.398, 0.462, 3.122], [6.394, 3.302, 6.677], [0.662, 9.153, 3.58], [6.655, 4.808, 9.101], [6.399, 2.799, 10.61], [2.815, 8.148, 4.669], [10.3, 4.817, 9.818], [0.283, 8.506, 8.623], [8.868, 0.102, 6.072], [8.4, 8.504, 5.418], [5.196, 4.136, 4.748], [10.384, 2.798, 3.828], [1.311, 0.855, 3.764], [6.607, 5.397, 1.165], [6.931, 9.955, 3.429], [9.629, 2.058, 0.359], [9.376, 6.021, 7.898], [2.294, 6.347, 9.402], [3.503, 8.835, 7.541], [2.369, 0.314, 8.951], [10.142, 10.189, 0.782], [7.408, 0.774, 9.24], [1.874, 9.275, 0.463], [9.148, 8.316, 2.248], [4.36, 6.273, 0.281], [2.013, 4.376, 0.73], [4.954, 10.358, 9.843], [0.261, 2.433, 6.311], [3.128, 3.567, 6.401], [4.201, 1.946, 3.811], [6.043, 9.772, 7.329], [9.091, 4.257, 5.786], [3.898, 6.069, 6.719], [7.132, 9.328, 0.404], [4.03, 10.125, 3.617], [6.537, 7.526, 2.707], [0.234, 7.018, 0.217], [1.459, 1.924, 1.108], [5.087, 1.573, 7.814], [3.146, 0.669, 6.255], [7.447, 5.586, 4.135], [8.049, 6.96, 10.578], [4.588, 8.559, 1.47], [6.062, 0.862, 5.116], [7.455, 3.328, 2.973], [0.139, 7.815, 6.14], [0.689, 2.762, 8.891], [10.473, 0.126, 8.474], [8.405, 8.712, 8.231], [6.963, 0.926, 1.606], [4.367, 6.135, 3.391]], "Sn": [[7.619, 6.578, 8.658], [2.344, 6.321, 0.62], [10.279, 1.007, 4.833], [1.198, 1.217, 7.641], [0.344, 8.584, 1.616], [8.241, 7.418, 3.804], [4.088, 10.666, 7.996], [3.432, 5.111, 4.879], [6.169, 7.459, 0.678], [5.932, 4.725, 2.956], [5.046, 7.73, 7.06], [7.051, 9.99, 5.517], [0.354, 3.39, 0.124], [10.003, 9.275, 7.047], [5.272, 4.506, 10.668], [0.909, 7.268, 4.426], [2.913, 4.855, 8.04], [0.3, 6.586, 8.92], [5.508, 0.617, 3.089], [8.294, 10.155, 1.862], [9.146, 4.34, 3.676], [4.588, 8.15, 3.466], [3.052, 2.569, 2.176]], "Zn": [[9.313, 1.268, 9.454], [0.062, 0.925, 1.921], [3.624, 9.994, 0.579], [5.662, 1.049, 0.061], [7.991, 2.71, 1.208], [1.062, 3.563, 4.823], [7.154, 4.896, 5.996], [0.894, 9.927, 9.768], [9.344, 5.854, 0.557]]}}, "run_times": ["r²SCAN response to a field in our DFT code, 4 runs (97 to 102 atoms): 30 to 35 s each on one H100."]}